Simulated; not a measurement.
{"formula": "Sr4FeOsO8", "space_group": "Cmmm", "property": "band gap", "method": {"name": "HSE06, without phonons or spin–orbit coupling", "program": "dft", "known_error": "In our tests on 44 magnetic insulators of 3d metals, HSE06 missed the measured gap, mostly an edge of absorption, by 0.7 eV on average, and was usually too wide."}, "notes": ["Whether the gap is direct is judged in the zone of the magnetic cell, which is twice as large as the crystal's primitive cell and folds its bands.", "Spin–orbit coupling, which is left out, may change this gap.", "An atomic sphere holds only a third to three quarters of a 4d or 5d ion's spin.", "The remaining notes are on the crystal's structure and ground state.", "The magnetic orders were compared without spin–orbit coupling, which is strong on Os, and can change which is lowest.", "r²SCAN+U can choose the wrong magnetic order, or give one to a crystal that really has none."], "caution": "Some of these results are doubtful; see the notes after them.", "values": {"band_gap_eV": 2.24, "gap_type": "indirect", "least_direct_gap_eV": 2.39, "band_gap_with_spin_orbit_eV": null, "sizes_of_the_largest_moments_within_atomic_spheres_μB": {"Fe": 3.98, "Os": 1.36, "O": 0.19}}, "structure": {"cell": {"a": 5.553, "b": 12.575, "c": 5.554}, "sites": [["Sr", "4i", 0, 0.354, 0], ["Sr", "4j", 0, 0.1443, 0.5], ["Fe", "2a", 0, 0, 0], ["Os", "2c", 0.5, 0, 0.5], ["O", "4i", 0, 0.1615, 0], ["O", "4j", 0, 0.3411, 0.5], ["O", "8o", 0.2526, 0, 0.2549]], "relaxed_in": "r²SCAN+U (U = 2.5 eV on Fe)", "starting_structure": "a guess, made by putting other elements into another crystal's structure, and relaxing or resizing it with learned potentials"}, "ground_state": {"method": "r²SCAN+U", "program": "dft", "energy_above_hull_meV_per_atom": 0, "band_gap_eV": 1.08, "band_gap_with_spin_orbit_eV": 0.92, "magnetic_order": "antiferromagnetic"}, "notes_on_the_results": {"notes": ["HSE06 can hold up moments and open a false gap in a compound of a 4d or 5d metal that is really a metal, as many ruthenates and molybdates are.", "HSE06 with spin–orbit coupling isn't set up here for magnets. The change that the coupling makes in r²SCAN+U would leave a gap of 2.08 eV, but what it does to this partly filled shell there needn't hold in HSE06.", "The remaining notes are on the crystal's structure and ground state.", "In its magnetic order, a distortion shifts atoms by up to 0.03 Å, which is averaged out in the structure that is given."]}, "run_times": {"this_property": ["HSE06 single point with band energies (28 atoms, 18 k-points, bands at 9 k-points, spin-polarised): 1.9 min on 16 vCPUs (Intel Xeon)."]}}